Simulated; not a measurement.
{"film": "IrAl", "face": "IrAl(110)", "precursor": "Ir(Me-amd)(CO)2", "co_reactants": ["AlH3(N(CH3)3)"], "abbreviations": {"HMe-amd": "N,N'-dimethylacetamidine, C4H10N2", "Me-amd": "N,N'-dimethylacetamidinate, C4H9N2"}, "about": "A calculated cycle of thermal atomic layer deposition (ALD), in growth on one face of the film itself, so it says nothing of nucleation on another material. Its values are calculated, and use a measurement only where they say so. The precursor and the process may never have been tried, and volatility wasn't calculated. * marks an adsorbed species, (g) a gas and (s) a solid. Formulas show which atoms are joined, and no multiple bonds.", "caveat": "In rev-vdW-DF2's tests of this slab with Cl, CO and an adatom, a finer k-mesh than the energies' moved an energy of adsorption by up to 0.04 eV (2.2%), a wider cell (where the site was the same) by 0.02 eV (1.0%), and more held layers by 0.08 eV (4.1%), where the percentages are of those energies' mean size.", "series": ["Thermal ALD on IrAl(110) with AlH3(N(CH3)3), in which the metal's precursor changes", "Thermal ALD on IrAl(110) from Ir(Me-amd)(CO)2, in which the co-reactant changes", "Thermal ALD from Ir(Me-amd)(CO)2 and AlH3(N(CH3)3), in which the film or its face changes"], "conditions": "Ir(Me-amd)(CO)2 at 10 Pa for 2 s, then AlH3(N(CH3)3) at 100 Pa for 10 s, each followed by 5 s in vacuum.", "method": {"slab": "The slab was cut from the crystal at rev-vdW-DF2's lattice (a = 3.006 Å), and is 6.5 Å thick, with its lowest 50% of atoms held and Al and Ir outermost. In rev-vdW-DF2 it had the lowest surface energy, by only 1 to 3%, of 8 endings of 5 low-index faces that aren't polar, each in its smallest cell, at chemical potentials midway between those of the film's equilibria with its two neighbouring solids.", "dft": "Plane-wave PAW DFT in our DFT code. Each adsorbed fragment and each step was calculated alone on a slab about 11 to 14 Å wide. Learned potentials proposed poses and paths, and rev-vdW-DF2 gave the structures and the adsorbates' harmonic vibrations. r²SCAN+rVV10, optB88-vdW and RPBE are single points on those. optB88-vdW is close kin to rev-vdW-DF2, so their agreement shows little. RPBE has no dispersion, and can leave a molecule unbound on those structures, which acts as a false barrier to its landing, so its kinetics means little for bulky precursors.", "network": "The steps were listed by rule: the loss of each ligand, the scissions of small fragments, chosen transfers of H and of ligands, and the ways to volatile products. A step outside that list may be faster. A metal complex or silane that any of our cycles doses is taken only in the pose in which it lands, even where a step makes it on the face. Some have a form that is lower by 0.2 to about 2 eV, so such a step can be far too slow. A larger ligand breaks down only by the one or two routes that a rough search with the learned potential PET-MAD found easiest, and takes H in one order. That choice matters: for one Ru precursor, adding other cycles' carbon fragments cut the growth 7 to 600 times, and the precursor's own deposition thousands of times. The co-reactant by itself runs on all this cycle's steps, which depend on the precursor's ligands, so its own deposit, and whether growth counts as self-limited, can differ greatly between cycles on one face.", "rates": "Harmonic transition-state theory, on the adsorbates' own modes less a saddle's lowest, with those under 50 cm⁻¹ raised to that, and ideal gases with their full entropy. There's no tunnelling, and equivalent paths count once. Diffusion and a molecule's landing in its adsorbed state are assumed to have no barrier. An atom joins or leaves a solid, with no barrier, as a bare adatom. On a flat face a lone one usually lies well above the solid, so the last ligand may leave more easily at a real step or island. A metal atom can also do so with one of the face's O, as at a kink, and in a further run with one halogen. Either can give etching, which may or may not be real. Where DFT's layers of a compound film's own elements, or of Al or Zn, gather into islands, atoms also pass straight between those and the solids, which can speed etching as well as growth, though a step's values are a lone adatom's. Other atoms first have to leave theirs.", "simulation": "Our own mean-field rate equations, with 15 sites a nm² and nothing fitted to measurements, ran from the clean face for up to 100 cycles. Residues can go on building up for thousands, so even a growth that isn't marked as still changing may later fall, or stop. By-products never return, one with a metal, Si or B but no C or H leaves no faster than its vapour pressure in that functional allows (where it isn't also a reactant, and the calculated solids and 100 Pa of O2 can make it up; RPBE's is often many powers of ten above the others', and can give false etching), and the face keeps its structure. In a cycle, residues stay on top and block the face, and a solid that their chemical potentials favour is only noted. The precursor was also run by itself, on the steps that all its cycles on this face share, and once more with its metal's carbides, nitrides, oxides and phosphides free to grow and one atomic layer of the film within reach. Any carbon of its own can also become graphite, with no barrier, in a third such run, and in no other. In those three its own O, and its N except on a nitride, are crowded as its other fragments are. No other solid has a surface of its own, so the model can miss the growth of an oxide that ends a real window. The cycles ended sooner only where they repeated exactly, or were very slow to integrate. Any others are marked as still changing if their deposit varied by over 5% plus 0.005 atoms a nm² in the last 30, unless they swing. A swing's mean can depend on the time steps. The metal and each calculated compound of the film's two elements can grow, with no barrier to nucleation or to mixing, though a bare metal atom reaches a compound only through its pure solid, and one atomic layer of the earlier film can react in each cycle, or in the whole of a reactant's run by itself. Many windows rest on that depth. Bare foreign adatoms that are under 1e-20 a site name no solid, unless the face also holds islands of them, or bare carbon chains.", "crowding": "A fragment's binding weakens as in DFT's layers of it, or of one with the same two or more atoms other than H, and steeply beyond the densest, which a small cell can make too sharp for a large ligand. Any other, and NH3, is raised by the layer's spreading pressure times its van der Waals footprint, and if it's volatile by at most its binding. Any attraction in DFT's layers is left out, unless single atoms gather into islands. A gas with a calculated vapour pressure counts as volatile above 1e-4 Pa, a sharp switch that can itself start or stop the growth. Only this cycle's own layers lend their curves, so another cycle on this face may crowd the same fragment differently. A molecule that may lie on top of the layer takes almost no room, so one that evaporates slowly can pile up past a layer. A metal complex's saddle is raised as its reactants are, and any other by the mean of its two sides. There are no hydrogen bonds between unlike species, so NH3 and H2O are hindered too much. In 5678 of our rev-vdW-DF2 calculations of a fragment or a saddle in a layer of another, made after this rule was chosen, the mean rise was 0.52 eV, and 0.80 eV by this rule, whose mean error was 0.50 eV (77% of the rises' mean size). 40% of those layers were of O, CO, Cl or F, and 75% on pure metals. A full layer can jam, since a step's products need their whole size in it, which can give a false lack of growth. Growth can be very sensitive to those sizes: making one residue 7% smaller cut one cycle's a hundredfold, and giving fragments that differ only in H their own sizes, in place of one, moved some onsets by over 200 K, in several functionals alike. The model also assumes that H crowds only H, that bare metal atoms crowd only each other, that a co-reactant's own O, N, halogen, Si, B, Al or Zn species crowd only each other (but for O beside a halide or oxide precursor), and that all the rest crowd each other. In DFT's layers those groups do crowd each other. The assumption stands in for a real layer's defects and for reactions on top of it, so the groups' amounts can add up to more than a real face holds. One further run has a single group. Where a layer was calculated in two cells, and its lone fragment binds more strongly in the wider one than in the narrower, that gain is left out, as is any smaller repulsion. Once off its Al, the alane's amine is crowded with the precursor's residues, on its own layer's curve, but is raised by at most its binding."}, "checks_against_measurements": ["This model missed our pass mark against published processes (70% of each outcome right, and temperatures within 50 K, better than guessing their median and 75% in order). So did an earlier version, whose cases guided its changes. It ran at its own doses, on flat faces, and is fitted to no case, but wasn't built blind to any. Growth counted, self-limited or not, at any temperature that the paper tried, unless one foreign solid stayed favoured. The figures are rev-vdW-DF2's. Its new cases are too few for a pass. Of 6 processes that grew the metal, it grew it in 3, but all of those are just old cases with one more dose. In 6 that grew an oxide or a nitride, it grew no metal, but nothing else either. For 7 precursors, its temperatures of decomposition were a mean 219 K from the published ones (42% of the absolute temperature; +162 K with its sign), or 120 K (23%; +40 K) if their carbon can become graphite, against 85 K for guessing their median. Many of the published ones are only upper bounds, and one is disputed. On the old cases, which are no test of the changes, it grew the metal in 19 of the 24 that did (RPBE in 4, and rev-vdW-DF2 in 2 if every adsorbate crowds every other), and wrongly in 3 of the 11 that didn't. It was off by 78 K (16%; +58 K) in 18 lowest reported temperatures of growth, against 47 K for guessing, and by 267 K (50%; +255 K) in 8 of decomposition, or 126 K (24%; +37 K) with graphite, against 86 K. Temperatures outside 50 to 650 °C count as those ends, and without graphite 9 of the 15 precursors didn't decompose below 650 °C. Most of the processes that grew the metal burn the ligands of Ru, Rh or Ir, and none confirms the model's growth from a chloride, or of a silicide or an aluminide.", "Against the tabulated enthalpies of 26 whole reactions of 12 precursors (halides, carbonyls and RuO₄), for each molecule of precursor, the mean absolute error was 1.57 eV (47% of the mean size) in rev-vdW-DF2, 1.59 (47%) in r²SCAN+rVV10, 1.94 (57%) in optB88-vdW and 1.76 (52%) in RPBE. Every one was too far uphill in every method, so the methods' spread doesn't show this error. VASP repeated three of them in all but RPBE, and was a further 0.05 to 0.36 eV uphill (2% to 13% of the error). In rev-vdW-DF2, 93 differences between them of over 0.3 eV (5.1 on average) were 15% off, and 95% had the right sign. So rev-vdW-DF2 missed our pass mark (0.5 eV and 15%). For 3 that burn two precursors' ligands, the mean absolute error was 5.53 eV (8.9% of the mean size) in rev-vdW-DF2, 4.46 (7.1%) in r²SCAN+rVV10, 5.67 (9.1%) in optB88-vdW and 4.88 (7.8%) in RPBE. So rev-vdW-DF2 missed our pass mark (the same).", "Against 15 barriers of small molecules on Ru, Rh, Ir and NiAl, derived from measurements (three are those of functionals that match molecular beams, one of them RPBE), the mean absolute error was 0.41 eV (46% of the mean size) in rev-vdW-DF2, 0.50 (55%) in r²SCAN+rVV10, 0.35 (39%) in optB88-vdW and 0.16 (18%) in RPBE. On average rev-vdW-DF2 put the 7 from the gas 0.56 eV (77%) too low, the 5 splittings on the surface 0.29 eV (31%) too low and the 3 recombinations 0.28 eV (22%) too high. In rev-vdW-DF2, 29 differences between them of over 0.2 eV (0.87 on average) were 58% off, and 86% had the right sign. So rev-vdW-DF2 missed our pass mark (0.2 eV and 25%, with differences under 50% off and 85% right in sign). RPBE met it. Trends between faces are barely tested. No measured case had a halogen, a precursor or a large ligand, or was on Mo or a silicide.", "Against 9 binding energies of H, O and small molecules on Ru, Rh and Ir, derived from measurements, the mean absolute error was 0.33 eV (29% of the mean size) in rev-vdW-DF2, 0.49 (43%) in r²SCAN+rVV10, 0.33 (29%) in optB88-vdW and 0.29 (25%) in RPBE. In rev-vdW-DF2, all of them were too strong. RPBE's error is mostly that of NH₃ and two alkanes, which it binds too weakly or not at all. In rev-vdW-DF2, 7 differences between them of over 0.2 eV (0.61 on average) were 25% off, and 100% had the right sign. So rev-vdW-DF2 missed our pass mark (0.2 eV and 25%, with differences under 50% off and 85% right in sign). Trends between faces are barely tested. No measured case had a halogen, a precursor or a large ligand, or was on Mo or a compound."], "this_network": {"fragments": 89, "steps": {"with a saddle": 137, "with an estimated top": 3}, "layers": 20}, "how_steps_are_given": "Each functional's list is the reaction energy and the barrier (electronic, in eV), and log10 of the rate constant per second at 200, 300 and 400 °C. All are for the bare face, and count from reactants that lie apart, so crowding changes them. A rate is the constant times each reactant's coverage, and a landing's is for one site at its dose's pressure. The bonds and the prefactor are rev-vdW-DF2's, and the prefactor goes with the electronic barrier at 300 °C. The lists of fastest steps rank only scissions, chosen transfers and desorption, and not additions or most other reverse steps, which may be faster.", "cycle": {"simulation": "rev-vdW-DF2's at 125 °C", "outcome": "unlimited growth, off the film's composition, with solid AlN favoured; the co-reactant by itself, from the clean face, goes on depositing its own metal", "its last cycle's balance for each Ir atom, to two figures, without traces but with side reactions, which an endless supply of gas can make huge": "Ir(Me-amd)(CO)2(g) + 13 AlH3(N(CH3)3)(g) → 0.5 Ir2Al9(s) + 7.5 Al(s) + AlH2(Me-amd)(g) + 13 N(CH3)3(g) + 2 CO(g) + 18 H2(g)", "doubt": "For its gases to leave at 125 °C, the model's crowding has to weaken their binding: AlH2(Me-amd)'s by at least 2.4 eV. On a real face they may stay, or react in another way.", "route": "One closed route along that cycle's net flows, for one unit of Ir2Al9. Others run beside it, so its net reaction needn't be the balance.", "net": {"reaction": "2 Ir(Me-amd)(CO)2(g) + 11 AlH3(N(CH3)3)(g) → Ir2Al9(s) + 2 AlH2(Me-amd)(g) + 11 N(CH3)3(g) + 4 CO(g) + 29/2 H2(g)", "electronic energy, and free energy at 200, 300 and 400 °C with each gas at 1 bar, in eV": {"rev-vdW-DF2": [-4.47, -16.12, -18.34, -20.59], "r²SCAN+rVV10": [-4.38, -16.03, -18.26, -20.5], "optB88-vdW": [-2.91, -14.56, -16.78, -19.03], "RPBE": [-6.43, -18.07, -20.3, -22.55]}, "agreement": "The functionals agree on the sign at 300 °C, where they differ by up to 3.52 eV, or 19% of its mean size.", "by_other_methods": {"about": "Enthalpy at 298 K, partly from measurement. The gases and the solid's free atoms are in each method, in Gaussians, with rev-vdW-DF2's vibrations. The atoms condense by their elements' measured enthalpies of sublimation (CRC Handbook, 2000), and a compound forms from its elements in rev-vdW-DF2. It has no spin–orbit coupling, whose lowering of a heavy atom would put deposition further downhill. No rate or simulation uses it. Against the tabulated enthalpies of 12 reductions of gaseous halides and oxides by H₂, the mean absolute error was 0.46 eV (20% of the mean size) in ωB97M-V, 0.55 (23%) in ωB97M(2) and 0.35 (15%) in CCSD(T). So ωB97M-V missed our pass mark (0.5 eV and 15%). On the 26 reactions by which the slabs' methods were checked, the mean absolute error was 0.72 eV (21% of the mean size) in ωB97M-V, 0.85 (25%) in ωB97M(2) and 0.32 (9.4%) in CCSD(T). On the 3 that burn ligands, the mean absolute error was 1.68 eV (2.7% of the mean size) in ωB97M-V, 1.68 (2.7%) in ωB97M(2) and 0.32 (2.1%) in CCSD(T) (on the 1 that gave a value). No scored case had Rh or Ir.", "enthalpy_at_25_°C_eV": {"CCSD(T)": -4.31, "ωB97M-V": -4.5, "ωB97M(2)": -2.88}}}, "doses": [{"dose": "Ir(Me-amd)(CO)2", "sum": "2 Ir(Me-amd)(CO)2(g) + 2 Al* + 4 CO* → 2 Al(Me-amd)* + 2 Ir(CO)2* + 4 CO(g)", "steps": [{"step": "Ir(Me-amd)(CO)2(g) → Ir(Me-amd)(CO)2*", "times": "2", "rev-vdW-DF2": [-3.05, 0.0, 3.6, 3.6, 3.6], "r²SCAN+rVV10": [-3.48, 0.0, 3.6, 3.6, 3.6], "optB88-vdW": [-3.04, 0.0, 3.6, 3.6, 3.6], "RPBE": [-0.93, 0.0, 3.6, 3.2, 2.2]}, {"step": "Ir(Me-amd)(CO)2* → Ir(CO)2* + Me-amd*", "times": "2", "rev-vdW-DF2": [-0.37, 0.19, 10.6, 10.9, 11.2], "r²SCAN+rVV10": [-0.43, 0.18, 10.8, 11.1, 11.3], "optB88-vdW": [-0.33, 0.25, 9.9, 10.4, 10.7], "RPBE": [-0.66, 0.18, 10.7, 11.0, 11.3], "bonds_at_the_saddle": "Ir–N 2.62 Å", "log10_prefactor": 12.6}, {"step": "Al* + Me-amd* → Al(Me-amd)*", "times": "2", "note": "Its top is the highest of several saddles.", "rev-vdW-DF2": [-0.9, 0.39, 9.4, 10.0, 10.5], "r²SCAN+rVV10": [-0.94, 0.45, 8.8, 9.5, 10.1], "optB88-vdW": [-1.04, 0.29, 10.5, 11.0, 11.3], "RPBE": [-1.64, 0.36, 9.7, 10.3, 10.7], "bonds_at_the_saddle": "Al–N 1.93 Å", "log10_prefactor": 13.5}, {"step": "CO* → CO(g)", "times": "4", "rev-vdW-DF2": [2.19, 2.19, -6.7, -2.8, -0.1], "r²SCAN+rVV10": [2.42, 2.42, -9.0, -4.7, -1.7], "optB88-vdW": [2.11, 2.11, -5.8, -2.0, 0.6], "RPBE": [1.85, 1.85, -3.1, 0.2, 2.5], "log10_prefactor": 16.5}]}, {"dose": "AlH3(N(CH3)3)", "sum": "11 AlH3(N(CH3)3)(g) + 2 Al(Me-amd)* + 2 Ir(CO)2* → Ir2Al9(s) + 2 AlH2(Me-amd)(g) + 2 Al* + 11 N(CH3)3(g) + 29/2 H2(g) + 4 CO*", "steps": [{"step": "AlH3(N(CH3)3)(g) → AlH3(N(CH3)3)*", "times": "11", "rev-vdW-DF2": [-3.66, 0.0, 4.9, 4.9, 4.9], "r²SCAN+rVV10": [-4.23, 0.0, 4.9, 4.9, 4.9], "optB88-vdW": [-3.49, 0.0, 4.9, 4.9, 4.9], "RPBE": [-2.75, 0.0, 4.9, 4.9, 4.9]}, {"step": "AlH3(N(CH3)3)* → AlH2(N(CH3)3)* + H*, with no saddle by assumption", "times": "11", "note": "Many starts of AlH3(N(CH3)3)* fell apart as they relaxed on the learned potential PET-MAD, so the simulation lets it split and rejoin with no saddle, beside any path that has one. DFT didn't test that.", "reaction_energy_eV": {"rev-vdW-DF2": -0.14, "r²SCAN+rVV10": -0.12, "optB88-vdW": -0.15, "RPBE": -0.15}}, {"step": "AlH2(N(CH3)3)* → AlH(N(CH3)3)* + H*", "times": "11", "rev-vdW-DF2": [-0.18, 0.2, 11.4, 11.7, 11.9], "r²SCAN+rVV10": [-0.31, 0.22, 11.2, 11.5, 11.8], "optB88-vdW": [-0.06, 0.23, 11.1, 11.4, 11.7], "RPBE": [-0.17, 0.2, 11.4, 11.7, 11.9], "bonds_at_the_saddle": "Al–H 3.03 Å", "log10_prefactor": 13.5}, {"step": "AlH(N(CH3)3)* → Al(N(CH3)3)* + H*", "times": "11", "rev-vdW-DF2": [-0.32, 0.08, 12.7, 12.8, 12.9], "r²SCAN+rVV10": [-0.31, 0.09, 12.6, 12.7, 12.8], "optB88-vdW": [-0.32, 0.1, 12.5, 12.7, 12.8], "RPBE": [-0.35, 0.05, 13.0, 13.1, 13.1], "bonds_at_the_saddle": "Al–H 2.85 Å", "log10_prefactor": 13.5}, {"step": "Al(Me-amd)* + H* → AlH(Me-amd)*", "times": "2", "rev-vdW-DF2": [0.03, 0.23, 11.0, 11.3, 11.6], "r²SCAN+rVV10": [0.0, 0.22, 11.1, 11.4, 11.7], "optB88-vdW": [0.04, 0.26, 10.6, 11.1, 11.4], "RPBE": [0.03, 0.22, 11.0, 11.4, 11.6], "bonds_at_the_saddle": "Al–H 3.00 Å", "log10_prefactor": 13.3}, {"step": "AlH(Me-amd)* + H* → AlH2(Me-amd)*", "times": "2", "rev-vdW-DF2": [0.15, 0.31, 9.8, 10.3, 10.7], "r²SCAN+rVV10": [0.12, 0.3, 9.9, 10.4, 10.8], "optB88-vdW": [0.16, 0.34, 9.5, 10.0, 10.4], "RPBE": [0.16, 0.31, 9.8, 10.3, 10.7], "bonds_at_the_saddle": "Al–H 2.81 Å", "log10_prefactor": 13.0}, {"step": "AlH2(Me-amd)* → AlH2(Me-amd)(g)", "times": "2", "rev-vdW-DF2": [3.91, 3.91, -23.5, -16.4, -11.5], "r²SCAN+rVV10": [4.53, 4.53, -30.1, -21.9, -16.1], "optB88-vdW": [3.75, 3.75, -21.8, -15.0, -10.3], "RPBE": [3.07, 3.07, -14.6, -9.1, -5.3], "log10_prefactor": 17.9}, {"step": "Al(N(CH3)3)* → Al* + N(CH3)3*", "times": "11", "rev-vdW-DF2": [0.47, 1.15, 1.6, 3.7, 5.1], "r²SCAN+rVV10": [0.67, 1.42, -1.2, 1.4, 3.1], "optB88-vdW": [0.4, 1.1, 2.2, 4.1, 5.5], "RPBE": [0.79, 1.13, 1.8, 3.9, 5.3], "bonds_at_the_saddle": "Al–N 3.55 Å", "log10_prefactor": 13.8}, {"step": "N(CH3)3* → N(CH3)3(g)", "times": "11", "rev-vdW-DF2": [1.11, 1.11, 5.9, 7.8, 9.0], "r²SCAN+rVV10": [1.22, 1.22, 4.8, 6.8, 8.2], "optB88-vdW": [1.21, 1.21, 4.9, 6.9, 8.3], "RPBE": [0.21, 0.21, 13.0, 13.1, 13.1], "log10_prefactor": 17.6}, {"step": "Ir(CO)2* → Ir(CO)* + CO*", "times": "2", "rev-vdW-DF2": [0.03, 0.57, 6.6, 7.6, 8.3], "r²SCAN+rVV10": [0.0, 0.54, 6.9, 7.8, 8.5], "optB88-vdW": [0.04, 0.63, 5.9, 7.1, 7.8], "RPBE": [0.02, 0.74, 4.8, 6.1, 7.0], "bonds_at_the_saddle": "Ir–C 2.59 Å", "log10_prefactor": 12.6}, {"step": "Ir(CO)* → Ir* + CO*", "times": "2", "rev-vdW-DF2": [0.16, 0.66, 5.6, 6.8, 7.7], "r²SCAN+rVV10": [0.14, 0.62, 6.0, 7.2, 8.0], "optB88-vdW": [0.18, 0.73, 4.9, 6.2, 7.2], "RPBE": [0.21, 0.85, 3.6, 5.1, 6.2], "bonds_at_the_saddle": "Ir–C 2.38 Å", "log10_prefactor": 12.6}, {"step": "2 H* → H2*, with no saddle by assumption", "times": "29/2", "note": "Many starts of H2* fell apart as they relaxed on the learned potential PET-MAD, so the simulation lets it split and rejoin with no saddle, beside any path that has one. DFT didn't test that.", "reaction_energy_eV": {"rev-vdW-DF2": 1.2, "r²SCAN+rVV10": 1.43, "optB88-vdW": 1.09, "RPBE": 1.04}}, {"step": "H2* → H2(g)", "times": "29/2", "rev-vdW-DF2": [0.04, 0.04, 11.7, 11.6, 11.5], "r²SCAN+rVV10": [0.04, 0.04, 11.7, 11.6, 11.5], "optB88-vdW": [0.06, 0.06, 11.5, 11.5, 11.4], "RPBE": [-0.01, 0.0, 12.2, 12.0, 11.9], "log10_prefactor": 11.9}, {"step": "Ir* → Ir(s)", "times": "2", "reaction_energy_eV": {"rev-vdW-DF2": -1.71, "r²SCAN+rVV10": -1.82, "optB88-vdW": -1.55, "RPBE": -1.53}}, {"step": "2/9 Ir(s) + Al* → 1/9 Ir2Al9(s)", "times": "9", "reaction_energy_eV": {"rev-vdW-DF2": 0.24, "r²SCAN+rVV10": 0.26, "optB88-vdW": 0.23, "RPBE": 0.05}}]}]}, "competing_reactions": {"fastest_steps_of_each_reactant_and_ligand": {"Ir(Me-amd)(CO)2*": [{"step": "Ir(Me-amd)(CO)2* → Ir(CO)2* + Me-amd*", "values": "as above"}, {"step": "Ir(Me-amd)(CO)2* → Ir(Me-amd)(CO)* + CO*", "rev-vdW-DF2": [-0.78, 0.4, 9.9, 10.6, 11.1], "r²SCAN+rVV10": [-0.95, 0.37, 10.2, 10.9, 11.3], "optB88-vdW": [-0.71, 0.44, 9.5, 10.2, 10.8], "RPBE": [-0.84, 0.01, 13.0, 13.1, 13.1], "bonds_at_the_saddle": "Ir–C 2.87 Å", "log10_prefactor": 14.1}, {"step": "Ir(Me-amd)(CO)2* → Ir(CH3NC(CH3)NCH2)(CO)2* + H*", "rev-vdW-DF2": [-0.12, 0.65, 8.5, 9.4, 10.1], "r²SCAN+rVV10": [-0.2, 0.59, 9.2, 10.0, 10.6], "optB88-vdW": [0.03, 0.8, 6.9, 8.2, 9.0], "RPBE": [-0.15, 0.54, 9.7, 10.4, 11.0], "bonds_at_the_saddle": "C–H 1.79 Å", "log10_prefactor": 15.2}, {"step": "Ir(Me-amd)(CO)2* → Ir(Me-amd)(CO)2(g)", "rev-vdW-DF2": [3.05, 3.05, -10.7, -5.2, -1.3], "r²SCAN+rVV10": [3.48, 3.48, -15.3, -9.0, -4.6], "optB88-vdW": [3.04, 3.04, -10.6, -5.1, -1.3], "RPBE": [0.93, 0.93, 11.9, 13.1, 13.1], "log10_prefactor": 21.6}], "AlH3(N(CH3)3)*": [{"step": "AlH3(N(CH3)3)* → AlH2(N(CH3)3)* + H*, with no saddle by assumption", "values": "as above"}, {"step": "AlH3(N(CH3)3)* → AlH2(N(CH3)3)* + H*", "rev-vdW-DF2": [-0.14, 0.16, 11.9, 12.1, 12.3], "r²SCAN+rVV10": [-0.12, 0.18, 11.7, 12.0, 12.2], "optB88-vdW": [-0.15, 0.18, 11.7, 11.9, 12.1], "RPBE": [-0.15, 0.15, 12.0, 12.2, 12.3], "bonds_at_the_saddle": "Al–H 2.82 Å", "log10_prefactor": 13.5}, {"step": "AlH3(N(CH3)3)* → AlH3* + N(CH3)3*", "rev-vdW-DF2": [0.22, 0.89, 4.6, 6.2, 7.3], "r²SCAN+rVV10": [0.28, 1.0, 3.4, 5.2, 6.5], "optB88-vdW": [0.21, 0.88, 4.8, 6.3, 7.4], "RPBE": [0.37, 0.71, 6.5, 7.8, 8.6], "bonds_at_the_saddle": "Al–N 3.74 Å", "log10_prefactor": 14.0}, {"step": "AlH3(N(CH3)3)* → AlH3(N(CH3)3)(g)", "rev-vdW-DF2": [3.66, 3.66, -21.1, -14.5, -9.9], "r²SCAN+rVV10": [4.23, 4.23, -27.2, -19.5, -14.2], "optB88-vdW": [3.49, 3.49, -19.3, -13.0, -8.6], "RPBE": [2.75, 2.75, -11.4, -6.5, -3.1], "log10_prefactor": 17.7}], "Me-amd*": [{"step": "Me-amd* → CH3NC(CH3)NCH2* + H*", "rev-vdW-DF2": [-0.42, 0.67, 7.1, 8.1, 8.8], "r²SCAN+rVV10": [-0.45, 0.64, 7.3, 8.3, 9.0], "optB88-vdW": [-0.41, 0.69, 6.8, 7.9, 8.6], "RPBE": [-0.24, 0.83, 5.4, 6.7, 7.6], "bonds_at_the_saddle": "C–H 1.40 Å", "log10_prefactor": 14.0}], "CO*": [{"step": "CO* → CO(g)", "values": "as above"}, {"step": "CO* → C* + O*", "rev-vdW-DF2": [1.5, 2.81, -17.1, -12.0, -8.4], "r²SCAN+rVV10": [1.54, 3.0, -19.1, -13.7, -9.8], "optB88-vdW": [1.4, 2.82, -17.2, -12.1, -8.5], "RPBE": [2.09, 3.19, -21.1, -15.4, -11.3], "bonds_at_the_saddle": "C–O 1.79 Å", "log10_prefactor": 12.7}], "N(CH3)3*": [{"step": "N(CH3)3* → CH3N(CH2)CH3* + H*", "rev-vdW-DF2": [-0.3, 0.74, 7.8, 9.0, 9.8], "r²SCAN+rVV10": [-0.42, 0.69, 8.3, 9.4, 10.1], "optB88-vdW": [-0.18, 0.87, 6.5, 7.9, 8.8], "RPBE": [-0.08, 0.67, 8.6, 9.6, 10.3], "bonds_at_the_saddle": "C–H 1.80 Å", "log10_prefactor": 15.5}, {"step": "N(CH3)3* → N(CH3)3(g)", "values": "as above"}]}, "the_precursor_alone": {"about": "One dose and purge of the precursor on the clean face at 400 °C, in rev-vdW-DF2's simulation.", "gases_given_off_less_taken_up_per_nm2": {"CO(g)": 6500, "Ir(Me-amd)(CO)2(g)": -3200, "CH3NC(CH3)NCH2(g)": 3200, "H2(g)": 1700, "HCN(g)": 94, "C2H2(g)": 42, "HMe-amd(g)": 0.3}, "left_on_each_nm2": {"C2*": 5.1, "Al(Me-amd)*": 2.6, "CN*": 0.82, "Ir*": 0.068}, "one_of_its_routes": "Ir(Me-amd)(CO)2(g) → Ir(s) + CH3NC(CH3)NCH2(g) + 2 CO(g) + 1/2 H2(g)", "steps": [{"step": "Ir(Me-amd)(CO)2(g) → Ir(Me-amd)(CO)2*", "values": "as above"}, {"step": "Ir(Me-amd)(CO)2* → Ir(Me-amd)(CO)* + CO*", "values": "as above"}, {"step": "Ir(Me-amd)(CO)* → Ir(CO)* + Me-amd*", "rev-vdW-DF2": [0.44, 0.5, 7.7, 8.6, 9.2], "r²SCAN+rVV10": [0.51, 0.55, 7.2, 8.2, 8.9], "optB88-vdW": [0.42, 0.47, 8.0, 8.9, 9.5], "RPBE": [0.2, 0.45, 8.1, 9.0, 9.6], "bonds_at_the_saddle": "Ir–N 2.89 Å", "log10_prefactor": 13.0}, {"step": "Me-amd* → CH3NC(CH3)NCH2* + H*", "values": "as above"}, {"step": "CH3NC(CH3)NCH2* → CH3NC(CH3)NCH2(g)", "rev-vdW-DF2": [2.9, 2.9, -10.4, -5.2, -1.6], "r²SCAN+rVV10": [3.21, 3.21, -13.7, -7.9, -3.9], "optB88-vdW": [2.87, 2.87, -10.2, -5.0, -1.4], "RPBE": [1.44, 1.44, 5.1, 7.6, 9.3], "log10_prefactor": 20.3}, {"step": "Ir(CO)* → Ir* + CO*", "values": "as above"}, {"step": "CO* → CO(g)", "times": "2", "values": "as above"}, {"step": "2 H* → H2*, with no saddle by assumption", "times": "1/2", "values": "as above"}, {"step": "H2* → H2(g)", "times": "1/2", "values": "as above"}, {"step": "Ir* → Ir(s)", "values": "as above"}]}, "by_thermodynamics": {"about": "Each reactant's most favourable overall reaction by itself or with the film, whatever its rate, among the calculated solids and this network's gases, by rev-vdW-DF2's free energy at 300 °C.", "Ir(Me-amd)(CO)2": {"reaction": "10/3 IrAl(s) + Ir(Me-amd)(CO)2(g) → 2/3 Al2O3(s) + 2 AlN(s) + 13/3 Ir(s) + 15/4 C(s) + 9/4 CH4(g)", "electronic energy, and free energy at 200, 300 and 400 °C with each gas at 1 bar, in eV": {"rev-vdW-DF2": [-9.59, -9.57, -9.53, -9.49], "r²SCAN+rVV10": [-10.18, -10.16, -10.12, -10.07], "optB88-vdW": [-10.24, -10.21, -10.17, -10.13], "RPBE": [-6.48, -6.45, -6.41, -6.37]}, "agreement": "The functionals agree on the sign at 300 °C, where they differ by up to 3.76 eV, or 42% of its mean size."}, "AlH3(N(CH3)3)": {"reaction": "AlH3(N(CH3)3)(g) → AlN(s) + 3 CH4(g)", "electronic energy, and free energy at 200, 300 and 400 °C with each gas at 1 bar, in eV": {"rev-vdW-DF2": [-4.87, -5.97, -6.21, -6.44], "r²SCAN+rVV10": [-5.29, -6.39, -6.63, -6.86], "optB88-vdW": [-4.94, -6.04, -6.27, -6.5], "RPBE": [-4.98, -6.09, -6.32, -6.55]}, "agreement": "The functionals agree on the sign at 300 °C, where they differ by up to 0.42 eV, or 7% of its mean size."}}, "decomposition_in_the_gas": {"method": "Single points in Gaussian bases in our DFT code, on PBE0-D3(BJ) structures, for the single steps that a search with the learned potential OrbMol-v2 found likeliest. Saddles have transition-state theory's rates, and bonds that break without one a ceiling, from rejoining at every collision. The rates are for 10 Pa of the vapour in 100 Pa of N2, and are forward ones alone, so less is lost where the products rejoin. Surfaces, chains and routes of several steps aren't counted, and can be far faster. Against 5 measured rates of silanes' and aluminium alkyls' eliminations at high pressure, the rates were off by a mean factor of 18.1 in ωB97M-V, 19.8 in PBE0-D3(BJ) and 86.0 in r²SCAN-D4. As free-energy barriers, in ωB97M-V, 8 differences between them of over 0.2 eV (0.68 on average) were 29% off, and 100% had the right sign. So ωB97M-V missed our pass mark (tenfold, with differences under 50% off and 85% right in sign). No transition metal's rate was checked, nor the slowing at low pressure. These rates aren't in the simulation.", "Ir(Me-amd)(CO)2": {"fastest_at_400_°C": "Ir(Me-amd)(CO)2 → Ir(Me-amd)(CO) + CO", "log10 of a ceiling on the calculated channels' forward rate per second at 200, 300 and 400 °C": {"ωB97M-V": [-10.6, -5.5, -1.9], "PBE0-D3(BJ)": [-13.8, -8.2, -4.2], "r²SCAN-D4": [-14.9, -9.1, -5.0], "ωB97M(2)": [-12.5, -7.1, -3.3], "CCSD(T)": [-11.4, -6.2, -2.5]}}, "AlH3(N(CH3)3)": {"fastest_at_400_°C": "AlH3(N(CH3)3) → AlH3 + N(CH3)3", "log10 of a ceiling on the calculated channels' forward rate per second at 200, 300 and 400 °C": {"ωB97M-V": [2.3, 4.2, 5.3], "PBE0-D3(BJ)": [2.3, 4.2, 5.3], "r²SCAN-D4": [2.0, 4.1, 5.2], "ωB97M(2)": [2.2, 4.2, 5.3], "CCSD(T)": [2.1, 4.1, 5.3]}}}}, "simulated_growth": {"about": "Simulated every 25 °C. Growth is the metal's atoms a nm² in the last cycle, and counts from 0.15. It's unlimited, as in chemical vapour deposition, if it's over 30 or if a dose of the precursor by itself still deposits over a quarter as much after 200 to 1,900 s of it, on the shared steps, which lack any traps or routes that this cycle's add. That deposit may then still be changing, by tenfold or more. What one reactant deposits otherwise is named at about that share, and etching is a net loss of the metal. Such rates assume an endless supply of gas. Self-limited growth needn't be saturated, since the cycle may clear the residues that stop a reactant by itself. A window is where growth is self-limited, the metal's share of the deposit is within 9 at.% of the film's, the precursor doesn't go on depositing with its residues, and no foreign solid is named. One is named only if it's favoured at the end of every dose (in unlimited growth, of the precursor's), among the elements and the incomplete set of compounds, nearly all binary, that were calculated. The face also has to hold over one atom a nm² of each of its foreign elements, even if only in whole ligands, so a solid may be favoured within a window too. Of several, the one that gains most for each of its atoms is named, though another may be more stable. All four functionals put every checked deposition from a halide, a carbonyl or RuO4 too far uphill, by about half of its enthalpy's mean size, so a lack of growth, or etching, may be false even where they agree.", "doubt": "Any metal from the precursor by itself grows at this compound face's rates, though it would soon cover the face, so such growth may be false. As the precursor lands, a ligand already lets go of much of its hold on the metal, so its binding includes that, and its first barriers aren't those of the whole molecule. Whether a search finds such a form is partly chance, and can make similar precursors' binding differ by over 2 eV. The precursor's carbon has no sink in the model's main runs, so any that stays shuts the face, and limits the growth by assumption. A lack of deposition by the precursor alone, or a window's upper end, is therefore no sign that it's stable. In the other limit, if its carbon can also become graphite with no barrier, which may be too easy, the precursor alone first goes on depositing at 125 °C in rev-vdW-DF2. Only bare C atoms and chains become graphite, so any other fragments can jam the face, and delay that by over 100 K. In rev-vdW-DF2 at 175 to 400 °C a dose converts or removes nearly all of the main solid in the one layer within reach, so with a deeper reach it might go on.", "rev-vdW-DF2": {"outcomes": {"50 °C": "no growth of IrAl", "75 °C": "no growth of IrAl, with solid AlN favoured", "100 °C": "the cycles deposit an excess of the co-reactant's metal, with solid AlN favoured; the co-reactant by itself, from the clean face, goes on depositing its own metal", "125 to 150 °C": "unlimited growth, off the film's composition, with solid AlN favoured; the co-reactant by itself, from the clean face, goes on depositing its own metal", "175 °C": "unlimited growth, off the film's composition, with solid AlN favoured; a dose converts or removes nearly all of the main solid within reach, so the amounts may depend on that assumed depth; the co-reactant by itself, from the clean face, goes on depositing its own metal", "200 to 650 °C": "unlimited growth, off the film's composition, with solid C favoured; a dose converts or removes nearly all of the main solid within reach, so the amounts may depend on that assumed depth; the co-reactant by itself, from the clean face, goes on depositing its own metal"}, "°C": [100, 150, 200, 250, 300, 350, 400], "Ir in a cycle": [0.11, 3.9, 24, 300, 3300, 23000, 74000], "Al in a cycle": [1.9, 59, 1400, 19000, 160000, 980000, 4500000], "Ir from the precursor alone, with no sink for its carbon": [0.029, 1.5, 12, 130, 890, 2400, 3200], "Ir from the precursor alone, if its residues can form solids, and its carbon graphite, with no barrier": [0.029, 1.7, 14, 160, 1200, 4400, 10000], "atoms from AlH3(N(CH3)3) alone, in one dose after a long exposure of the clean face": [1.4, 62, 1400, 19000, 160000, 980000, 4500000], "C left in broken ligands by its first dose": [0.24, 0.43, 1.4, 8.2, 8.8, 9.5, 11], "at_75_°C_where_the_cycles_give_no_growth": {"left_on_each_nm2": {"H*": 6.0, "Al*": 5.6, "Ir(CO)2*": 3.8, "Al(N(CH3)3)*": 3.4}, "most_limiting_step": "Ir(CO)* → Ir* + CO*, in the dose and purge of AlH3(N(CH3)3). Its barrier on the bare face is 0.66 eV. Made ten times faster both ways, it raises the growth a few cycles later from 0.0069 to 0.026, the most of 14 tried that pile up no residue. Over the last 20 of 200 more cycles the mean growth is 0.027 with that haste, and 0.007 without. It makes a bare adatom, which real growth may not need."}}, "r²SCAN+rVV10": {"outcomes": {"50 to 75 °C": "no growth of IrAl", "100 to 125 °C": "no growth of IrAl, with solid AlN favoured", "150 °C": "self-limited growth, off the film's composition, with solid AlN favoured", "175 °C": "self-limited growth, off the film's composition, with solid Al2O3 favoured", "200 to 275 °C": "unlimited growth, off the film's composition, with solid C favoured; the co-reactant by itself, from the clean face, goes on depositing its own metal", "300 to 400 °C": "unlimited growth, with solid C favoured; the co-reactant by itself, from the clean face, goes on depositing its own metal", "425 to 650 °C": "unlimited growth, off the film's composition, with solid C favoured; a dose converts or removes nearly all of the main solid within reach, so the amounts may depend on that assumed depth; the co-reactant by itself, from the clean face, goes on depositing its own metal"}, "°C": [100, 150, 200, 250, 300, 350, 400], "Ir in a cycle": [0.011, 1.2, 8.0, 100, 1100, 7700, 36000], "Al in a cycle": [0, 0.096, 2.4, 59, 800, 7400, 48000], "Ir from the precursor alone, with no sink for its carbon": [0.0056, 0.3, 2.4, 32, 270, 1300, 3400], "Ir from the precursor alone, if its residues can form solids, and its carbon graphite, with no barrier": [0.0056, 0.37, 2.5, 41, 350, 1900, 6300], "atoms from AlH3(N(CH3)3) alone, in one dose after a long exposure of the clean face": [0, 0.071, 3.3, 59, 800, 7400, 48000], "C left in broken ligands by its first dose": [1.5, 1.1, 2.3, 8.7, 8.5, 8.5, 9.4], "at_125_°C_where_the_cycles_give_no_growth": {"left_on_each_nm2": {"H*": 12, "Al(N(CH3)3)*": 3.5, "Ir(CO)2*": 2.9, "CO*": 1.6}, "most_limiting_step": "CO* → CO(g), in the dose and purge of Ir(Me-amd)(CO)2. Its barrier on the bare face is 2.42 eV. Made ten times faster both ways, it raises the growth a few cycles later from 0.14 to 0.48, the most of 10 tried that pile up no residue. Over the last 20 of 200 more cycles the mean growth is 0.48 with that haste, and 0.14 without."}}, "optB88-vdW": {"outcomes": {"50 °C": "no growth of IrAl", "75 °C": "no growth of IrAl, with solid AlN favoured; the co-reactant by itself, from the clean face, goes on depositing its own metal", "100 °C": "the cycles deposit an excess of the co-reactant's metal, with solid AlN favoured; the co-reactant by itself, from the clean face, goes on depositing its own metal", "125 to 150 °C": "unlimited growth, off the film's composition, with solid AlN favoured; the co-reactant by itself, from the clean face, goes on depositing its own metal", "175 °C": "unlimited growth, off the film's composition, with solid AlN favoured; a dose converts or removes nearly all of the main solid within reach, so the amounts may depend on that assumed depth; the co-reactant by itself, from the clean face, goes on depositing its own metal", "200 to 650 °C": "unlimited growth, off the film's composition, with solid C favoured; a dose converts or removes nearly all of the main solid within reach, so the amounts may depend on that assumed depth; the co-reactant by itself, from the clean face, goes on depositing its own metal"}, "°C": [100, 150, 200, 250, 300, 350, 400], "Ir in a cycle": [0.081, 3.7, 26, 240, 2700, 21000, 42000], "Al in a cycle": [7.3, 240, 5100, 60000, 460000, 2600000, 11000000], "Ir from the precursor alone, with no sink for its carbon": [0.024, 1.5, 10, 86, 160, 140, 120], "Ir from the precursor alone, if its residues can form solids, and its carbon graphite, with no barrier": [0.024, 1.6, 14, 150, 580, 1400, 3300], "atoms from AlH3(N(CH3)3) alone, in one dose after a long exposure of the clean face": [6.7, 240, 5100, 60000, 460000, 2600000, 11000000], "C left in broken ligands by its first dose": [0.3, 0.036, 0.31, 6.1, 9.7, 10, 11], "at_75_°C_where_the_cycles_give_no_growth": {"left_on_each_nm2": {"Al*": 16, "H*": 5.0, "Ir(CO)2*": 3.8, "Al(N(CH3)3)*": 3.2}, "most_limiting_step": "Ir(CO)* → Ir* + CO*, in the dose and purge of AlH3(N(CH3)3). Its barrier on the bare face is 0.73 eV. Made ten times faster both ways, it raises the growth a few cycles later from 0.0066 to 0.02, the most of 14 tried that pile up no residue. Over the last 20 of 200 more cycles the mean growth is 0.02 with that haste, and 0.0066 without. It makes a bare adatom, which real growth may not need."}}, "RPBE": {"outcomes": {"50 °C": "no growth of IrAl", "75 °C": "no growth of IrAl; the co-reactant by itself, from the clean face, goes on depositing its own metal", "100 °C": "the cycles deposit an excess of the co-reactant's metal; the co-reactant by itself, from the clean face, goes on depositing its own metal", "125 °C": "growth, off the film's composition, with solid C favoured; the co-reactant by itself, from the clean face, goes on depositing its own metal", "150 to 650 °C": "unlimited growth, off the film's composition, with solid C favoured; the co-reactant by itself, from the clean face, goes on depositing its own metal"}, "°C": [100, 150, 200, 250, 300, 350, 400], "Ir in a cycle": [0.044, 0.81, 1.2, 2.6, 3.2, 48, 210], "Al in a cycle": [2.5, 100, 2400, 30000, 250000, 1400000, 6400000], "Ir from the precursor alone, with no sink for its carbon": [0.02, 0.27, 3.4, 19, 63, 170, 420], "Ir from the precursor alone, if its residues can form solids, and its carbon graphite, with no barrier": [0.02, 0.27, 3.4, 19, 63, 170, 430], "atoms from AlH3(N(CH3)3) alone, in one dose after a long exposure of the clean face": [2.5, 100, 2400, 30000, 250000, 1400000, 6400000], "still_changing_in_the_last_cycle": "75 and 200 °C", "C left in broken ligands by its first dose": [0, 0, 0, 0, 0, 0, 0], "at_75_°C_where_the_cycles_give_no_growth": {"left_on_each_nm2": {"Al*": 16, "Al(N(CH3)3)*": 3.4, "CO*": 2.2, "Ir(CO)2*": 2.1}, "most_limiting_step": "Ir(CO)* → Ir* + CO*, in the dose and purge of AlH3(N(CH3)3). Its barrier on the bare face is 0.85 eV. Made ten times faster both ways, it raises the growth a few cycles later from 0.0023 to 0.016, the most of 1 tried that pile up no residue. Over the last 20 of 200 more cycles the mean growth is 0.0067 with that haste, and 0.0029 without. It makes a bare adatom, which real growth may not need."}}, "rev-vdW-DF2, if every adsorbate crowds every other": {"50 to 650 °C": "the cycles deposit an excess of the co-reactant's metal; the co-reactant by itself, from the clean face, goes on depositing its own metal"}}, "one_simulated_cycle": {"about": "Cycle 33 of rev-vdW-DF2's simulation at 125 °C, on each nm². Only the largest amounts are given.", "doses": [{"dose": "Ir(Me-amd)(CO)2", "gases_given_off_less_taken_up": {"CO(g)": 1.6, "Ir(Me-amd)(CO)2(g)": -0.9, "N(CH3)3(g)": 0.76, "H2(g)": 0.1}, "left_after_its_purge": {"Al*": 16, "AlH*": 3.6, "Ir(CO)2*": 3.5, "H*": 1.6, "Al(Me-amd)*": 0.9, "Al(N(CH3)3)*": 0.54}, "change_in_solids": {"Al(s)": -1.4, "Ir2Al9(s)": 0.18}}, {"dose": "AlH3(N(CH3)3)", "gases_given_off_less_taken_up": {"H2(g)": 16, "AlH3(N(CH3)3)(g)": -12, "N(CH3)3(g)": 11, "AlH2(Me-amd)(g)": 0.9, "CO(g)": 0.17}, "left_after_its_purge": {"Al*": 16, "AlH*": 4.0, "Ir(CO)2*": 3.0, "H*": 1.4, "CO*": 1.4, "Al(N(CH3)3)*": 1.3}, "change_in_solids": {"Al(s)": 8.2, "Ir2Al9(s)": 0.27}}]}, "simulated_window_up_to_400_°C": {"rev-vdW-DF2": "none", "r²SCAN+rVV10": "none", "optB88-vdW": "none", "RPBE": "none", "agreement": "No functional has one.", "rev-vdW-DF2, if every adsorbate crowds every other": "none", "self-limited growth, without the window's other conditions": {"rev-vdW-DF2": "none", "r²SCAN+rVV10": "150 to 175 °C", "optB88-vdW": "none", "RPBE": "none"}}}